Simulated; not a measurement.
{"formula": "Au5Zn2Al2", "space_group": "C2/m", "property": "optical response and colour of a metal", "method": {"name": "r²SCAN", "program": "dft", "known_error": "In our tests on 21 metals, its reflectance near 633 nm missed the measured one by 4 percentage points in the median, but by 19 to 28 in copper, TiN and AuAl₂, and in an earlier test by 38 in VN."}, "notes": ["The spectrum is that of independent particles, without local fields or spin–orbit coupling. The free electrons' damping isn't calculated, but taken as 0.1 eV. The transitions between bands are smeared by 0.1 eV, and their lifetimes, which would smooth peaks and dips, are left out.", "A reflectance is a flat surface's at normal incidence, and the colour is that of its mirror reflection in daylight. They and ε are means over polarisations. The film is free-standing and has that mean ε, and the sunlight is AM1.5G. The sphere is far smaller than the wavelength, and a value for a range is a mean over photon energy. The dip is the lowest clear local minimum from 390 to 750 nm, and its place is only rough.", "r²SCAN puts the filled d bands of Au too high, so any transitions from them begin too low, in a true metal by some tenths of an eV.", "The lowest plasmon is taken as the first energy at which ε₁ rises through zero with an ε₂ under 2, or under 5 if that zero is sharp."], "values": {"unscreened_plasma_energy_of_free_electrons_eV": 7.22, "least_unscreened_plasma_energy_over_polarisations_eV": 7.06, "polarisation_of_plasmon_and_onset": "none, as they are those of the mean ε", "lowest_plasmon_eV": null, "interband_onset_eV": null, "reflectance_percent": {"450 nm": 72, "550 nm": 72, "633 nm": 73, "650 nm": 73}, "permittivity_at_633_nm": {"ε1": -16, "ε2": 19}, "dip_in_reflectance": {"wavelength_nm": 500, "reflectance_percent": 71}, "interband_ε2": {"0.5 eV": 98, "0.75 eV": 80, "1 eV": 44, "1.25 eV": 30, "1.5 eV": 21, "2 eV": 18, "3 eV": 8.1, "5 eV": 3.5}, "plasmonic_quality_−ε1/ε2_at_633_nm": 0.87, "colour_CIELAB": {"L*": 88, "a*": 1, "b*": 0, "C*": 1}, "sunlight_absorbed_by_an_opaque_piece_percent": 21, "daylight_through_a_10_nm_film_percent": 21, "width_of_hyperbolic_range_eV": 0.0, "absorption_of_a_small_sphere_in_water_um2_per_um3": {"400 to 700 nm": 12, "700 to 1350 nm": 2.4}, "mean_interband_ε2_from_800_to_2500_nm": 52}, "structure": {"cell": {"a": 13.253, "b": 4.38, "c": 5.396, "beta": 106.33}, "sites": [["Au", "2a", 0, 0, 0], ["Au", "4i", 0.1938, 0, 0.7913], ["Au", "4i", 0.401, 0, 0.5848], ["Zn", "4i", 0.4037, 0, 0.0953], ["Al", "4i", 0.1974, 0, 0.2984]], "relaxed_in": "r²SCAN", "starting_structure": "a calculated one from the Alexandria database"}, "ground_state": {"method": "r²SCAN", "program": "dft", "energy_above_hull_meV_per_atom": 46, "magnetic_order": "none"}, "notes_on_the_results": {"notes": ["The free electrons' plasma energy is 7.22 eV (7.5 along b, 7.1 at 17° from c and 7.1 at 33° from a). The mean ε₁ first rises through zero at 6.24 eV, but with an ε₂ of 3.6 that is too damped to count as a plasmon. With such a loss a zero counts only if its width is under a fifth of its energy, and this one's width is more than that energy. The mean ε has no plasmon up to 21 eV.", "The mean ε₂ of the transitions between bands is already over 1 at 0.3 eV, the lowest energy that is looked at, so no onset is given.", "Between 0.5 and 5 eV, a small sphere of it in water absorbs with its most prominent peak at 4.36 eV, where its cross-section for each volume is 132 μm² per μm³ and ε is −2.9 + 3.3i for the polarisation that absorbs most. The sphere's plasmon needs ε₁ near −3.5 and a small ε₂.", "From 5.97 eV to 7.62 eV, ε₁ is negative for one polarisation and positive for another. But to count as hyperbolic it has to be larger in size than ε₂ in both, and no such range is 0.05 eV wide. Within that stretch it comes nearest at 6.92 eV, where ε is −0.14 + 3.5i along c and 0.12 + 3.5i perpendicular to the bc plane."]}, "run_times": {"this_property": ["r²SCAN single point with independent-particle optics (9 atoms, 420 k-points, 210-point k-mesh for the optics, 110 bands, k·p interpolation between the k-points): 2.4 min on 4 vCPUs (Intel Xeon)."]}}